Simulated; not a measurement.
{"formula": "Ca4Cu3Ge", "space_group": "Pmm2", "property": "electric field gradients and quadrupole couplings", "method": {"name": "r²SCAN", "program": "dft", "known_error": "In our tests on 74 crystals, 83 quadrupole couplings of various elements lay typically 10% from the measured ones, and within 25% four times in five, though small ones can be far off."}, "notes": ["The gradients are for atoms at rest. Vzz is the tensor's principal value of largest size. A coupling is the size of eQVzz/h, for the isotope's tabulated quadrupole moment Q (Stone, IAEA, INDC(NDS)-0833, 2021). A site's number counts its element's sites in the structure's order."], "caution": "Some of these results are doubtful; see the notes after them.", "values": {"sites": {"Ca1": {"Vzz_1e21_V_per_m2": 1.22, "asymmetry": 0.52, "isotope": "43Ca", "quadrupole_coupling_size_MHz": 1.2, "highest_NQR_line_MHz": 0.25}, "Ca2": {"Vzz_1e21_V_per_m2": -1.82, "asymmetry": 0.05, "isotope": "43Ca", "quadrupole_coupling_size_MHz": 1.8, "highest_NQR_line_MHz": 0.385}, "Ca3": {"Vzz_1e21_V_per_m2": -0.6, "asymmetry": 0.45, "isotope": "43Ca", "quadrupole_coupling_size_MHz": 0.594, "highest_NQR_line_MHz": 0.125}, "Ca4": {"Vzz_1e21_V_per_m2": 0.82, "asymmetry": 0.1, "isotope": "43Ca", "quadrupole_coupling_size_MHz": 0.807, "highest_NQR_line_MHz": 0.173}, "Cu1": {"Vzz_1e21_V_per_m2": -3.21, "asymmetry": 0.63, "Vzz_axis": "along a", "isotope": "63Cu", "quadrupole_coupling_size_MHz": 17.1, "highest_NQR_line_MHz": 9.08}, "Cu2": {"Vzz_1e21_V_per_m2": -6.94, "asymmetry": 0.0, "Vzz_axis": "along a", "isotope": "63Cu", "quadrupole_coupling_size_MHz": 36.9, "highest_NQR_line_MHz": 18.5}, "Cu3": {"Vzz_1e21_V_per_m2": -3.29, "asymmetry": 0.5, "Vzz_axis": "along a", "isotope": "63Cu", "quadrupole_coupling_size_MHz": 17.5, "highest_NQR_line_MHz": 9.11}, "Ge": {"Vzz_1e21_V_per_m2": 7.68, "asymmetry": 0.39, "isotope": "73Ge", "quadrupole_coupling_size_MHz": 36.4, "highest_NQR_line_MHz": 5.99}}}, "structure": {"cell": {"a": 4.271, "b": 4.39, "c": 10.306}, "sites": [["Ca", "1a", 0, 0, 0], ["Ca", "1b", 0, 0.5, 0.4958], ["Ca", "1c", 0.5, 0, 0.2823], ["Ca", "1d", 0.5, 0.5, 0.784], ["Cu", "1a", 0, 0, 0.6934], ["Cu", "1b", 0, 0.5, 0.1924], ["Cu", "1c", 0.5, 0, 0.5853], ["Ge", "1d", 0.5, 0.5, 0.0845]], "relaxed_in": "r²SCAN", "starting_structure": "a calculated one from the Alexandria database"}, "ground_state": {"method": "r²SCAN", "program": "dft", "energy_above_hull_meV_per_atom": 77, "magnetic_order": "none"}, "notes_on_the_results": {"notes": ["By Löwdin's projections, Cu1's d orbitals hold 9.79 electrons, and dxy + dx²−y² − (dxz + dyz)/2 − dz² is +0.01, with z along the axis of Vzz; Cu2's d orbitals hold 9.74 electrons, and dxy + dx²−y² − (dxz + dyz)/2 − dz² is +0.06, with z along the axis of Vzz; Cu3's d orbitals hold 9.79 electrons, and dxy + dx²−y² − (dxz + dyz)/2 − dz² is +0.01, with z along the axis of Vzz. These counts move charge from anions to cations, so they compare only between sites with like neighbours, and to about 0.03 electron. A positive imbalance makes Vzz more positive, but uneven p orbitals, which aren't counted, often outweigh it.", "At Ca1, Ca2, Ca3, Ca4 and Ge, a coarser mesh of k-points may change the gradient by up to a quarter, or by 0.04 × 10²¹ V/m² where it is small."]}, "run_times": {"this_property": ["r²SCAN single point with electric field gradients, 2 runs (8 atoms): 25 s (960 k-points) and 37 s (2,016 k-points) on 16 vCPUs (AMD EPYC).", "r²SCAN single point (8 atoms, 432 k-points): 66 s on 4 vCPUs (AMD EPYC).", "Together these used 21 vCPU-minutes."]}}